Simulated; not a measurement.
{"formula": "Cs2MgH4", "space_group": "I4/mmm", "property": "Raman spectrum", "method": {"name": "harmonic modes at Γ, from force constants, Born charges and Raman tensors by perturbation theory in r²SCAN, with Placzek's formula for a powder's areas at 532 nm and 300 K, off resonance", "program": "The DFT code, with our own scripts for the modes, their symmetries and their areas", "known_error": "In our tests on 40 insulators, half of 110 measured Raman lines were met within 1.4%, and nine in ten within 7%; the line of largest area was the one that is measured strongest in 8 of 10 crystals (whose spectra we took from memory), and no efficiency was set against a measured one."}, "notes": ["Strongest means of largest area. Widths aren't calculated, and a narrow line may stand taller.", "Only a few kinds of bond are examined in naming a mode's motion, so it may also stretch others.", "The remaining notes are on the crystal's structure and ground state.", "The measured crystal that matches it was made under high pressure, and may be only metastable at normal pressure.", "The gap in r²SCAN is typically 20 to 30% too narrow, by our tests."], "structure": {"cell": {"a": 4.291, "c": 14.844}, "sites": [["Cs", "4e", 0, 0, 0.3535], ["Mg", "2a", 0, 0, 0], ["H", "4c", 0, 0.5, 0], ["H", "4e", 0, 0, 0.1305]], "relaxed_in": "r²SCAN", "starting_structure": "a measured one, of the deuterated compound, from the Crystallography Open Database"}, "values": {"lines_allowed_by_symmetry": 4, "strongest_line_cm-1": 80, "strongest_line_percent_of_area": 84, "strongest_line_efficiency_1e-9_per_cm_per_sr": 120, "total_efficiency_1e-9_per_cm_per_sr": 140, "lines": [{"frequency_cm-1": 61, "symmetry": "Eg", "area_percent_of_strongest": 2, "kinetic_energy_and_motion": "Cs 100%"}, {"frequency_cm-1": 80, "symmetry": "A1g", "area_percent_of_strongest": 100, "kinetic_energy_and_motion": "Cs 100%"}, {"frequency_cm-1": 654, "symmetry": "Eg", "area_percent_of_strongest": "<1", "kinetic_energy_and_motion": "H 100%"}, {"frequency_cm-1": 1051, "symmetry": "A1g", "area_percent_of_strongest": 17, "kinetic_energy_and_motion": "H 100%; stretches Mg–H"}], "optical_modes_by_where_symmetry_allows_them": {"Raman": "2A1g + 2Eg", "infrared": "3A2u + 4Eu", "neither Raman nor infrared": "B2u"}, "mean_electronic_permittivity": 3.38}, "ground_state": {"method": "r²SCAN", "program": "dft", "energy_above_hull_meV_per_atom": 6, "magnetic_order": "none"}, "notes_on_the_results": {"notes": ["In the vibration at 80 cm⁻¹, with the largest move of an atom taken as 0.1 Å, the first-order changes of length include 0.00 to +0.02 Å for Mg–H (1.94 to 2.15 Å long, and changing most at 1.94) and −0.12 to +0.07 Å for Cs–H (3.04 to 3.31 Å long, and changing most at 3.31).", "For the three strongest lines, the sites with at least 15% of the kinetic energy are: Cs (100%) in the A1g line at 80 cm⁻¹; H2 (100%) in the A1g line at 1051 cm⁻¹; Cs (100%) in the Eg line at 61 cm⁻¹. An element's sites are numbered in the structure's order.", "A separate calculation of its harmonic spectrum, by frozen waves, found no imaginary mode at its own wavevectors."]}, "run_times": {"this_property": ["r²SCAN DFPT Γ-point phonons, permittivity and Born charges with their ground state (7 atoms, 64 k-points, further k-points of its own for the field's response): 32 s on 4 vCPUs (Intel Xeon).", "r²SCAN DFPT Raman tensors and χ⁽²⁾ with their ground state (7 atoms, 4×4×4 k-mesh, 8×8×8 k-mesh for the density and further k-points of its own for the field's response): 51 s on 16 vCPUs (Intel Xeon).", "Together these used 16 vCPU-minutes."]}}